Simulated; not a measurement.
{"material": "amorphous In₆₂Ga₂₂Zn₁₆ oxide", "family": "amorphous oxide semiconductors", "design": {"base": "In", "second": "Ga", "second_percent": 22, "third": "Zn", "third_percent": 16, "fourth": null, "fourth_percent": 0}, "nominal_atomic_percent": {"Ga": 9.09, "In": 25.62, "O": 58.68, "Zn": 6.61}, "method": "One cell of this glass, which learned potentials quenched from the melt and DFT then relaxed. One cell's values scatter about the glass's. Springs kept the hot anions from pairing. So fast a quench leaves more disorder than a real glass has, and the composition may really crystallise or unmix. VASP then calculated the cells in r²SCAN+rVV10 at one k-point, without spin. A cell counts as relaxed if no force is over 0.15 eV/Å. A learned potential proposes how the ions follow a strain or a field, and directions in which it slides are pinned. That can leave one cell's modulus a fifth too high. The moduli are Voigt's averages, an upper bound. Neighbours are counted within 1.32 times the cation's usual distance to its three nearest anions, and their means are over the cations. The mean bond length averages each kind of bond's median. The formation energy is from the elements' crystals and molecules, whose runs had their own cutoff and k-meshes, with no correction. The electrons' responses are plain r²SCAN's. ε∞ is from our DFT code, by perturbation theory on a 3×3×3 mesh, with the cells as VASP had relaxed them. The ions' part of κ is VASP's, with Born charges from a finite field at one k-point. The spectrum is VASP's, of independent electrons on a 3×3×3 mesh, with the empty bands raised by HSE06's shift. Tauc's line is fitted where α is 30,000 to 200,000 per cm, and no gap is given where it ends well below the cells' lowest transitions. The index is at 633 nm, from our DFT code's ε∞, with that spectrum's dispersion.", "check_against_measurements": {"summary": "Against measurements on dense films and bulk glasses of oxides and oxynitrides, this method's mean error, and its root-mean-square error in a change, were: density 1% low and 5% (45 cases); Young's modulus 18% low and 21% (29 cases); index 1% high and 3% (34 cases); dielectric constant κ 3% low and 37% (76 cases); Tauc gap 13% low and 23% (31 cases, and 1 with no value). Over amorphous materials of all sorts, they were 1% high and 2% for 50 bond lengths, and 1% high and 13% for 53 coordination numbers. No formation energy or thermal conductivity was compared. Those cases had ε∞ from VASP's finite field at one k-point, so the index and κ with our DFT code's ε∞ haven't been compared with measurements.", "properties": {"density": {"bar": "met", "least_change_taken_as_resolved": "12%"}, "Young's modulus": {"bar": "missed, with an error in a change of 21% (23% among films), against a bar of 11% and 64% for predicting no change", "least_change_taken_as_resolved": "26%"}, "refractive index": {"bar": "missed, with an error in a change of 4.1% among films, against a bar of 3.5% and 19% for predicting no change", "least_change_taken_as_resolved": "7%"}, "dielectric constant κ": {"bar": "missed, with an error in a change of 37% (45% among films), against a bar of 15% and 90% for predicting no change", "least_change_taken_as_resolved": "57%"}, "mean bond length": {"bar": "missed, with an error in a change of 2.7% among films, against a bar of 2% and 22% for predicting no change", "least_change_taken_as_resolved": "4%"}, "mean coordination number": {"bar": "missed, with an error in a change of 13% (15% among films), against a bar of 10% and 69% for predicting no change", "least_change_taken_as_resolved": "17%"}}}, "atoms_in_the_cell": {"Ga": 9, "In": 25, "O": 58, "Zn": 7}, "density_g_per_cm3": 6.364, "youngs_modulus_gpa": 111.011, "mean_coordination": 5.244, "mean_bond_length_angstrom": 2.086, "formation_energy_ev_per_atom": -1.799, "static_dielectric_constant": 15.301, "refractive_index": 2.143, "bulk_modulus_gpa": 114.556, "shear_modulus_gpa": 41.468, "electronic_dielectric_constant": 4.319, "hse06_gap_between_levels_at_gamma_ev": 2.209, "failures": [], "structure_from_the_learned_potential": {"cubic_cell_side_angstrom": 10.867, "positions_angstrom": {"Ga": [[5.027, 7.54, 5.039], [5.511, 5.765, 2.41], [7.114, 2.564, 7.673], [6.705, 7.405, 10.587], [6.658, 6.104, 7.871], [4.413, 3.836, 7.727], [3.388, 3.423, 4.721], [1.121, 1.471, 10.661], [3.794, 6.718, 9.359]], "In": [[4.413, 1.535, 10.201], [10.103, 8.833, 4.176], [4.611, 0.587, 2.834], [8.047, 8.785, 7.541], [9.555, 6.23, 9.618], [9.337, 2.855, 5.025], [1.557, 9.566, 2.092], [1.646, 9.343, 9.569], [6.525, 2.953, 2.467], [7.065, 8.644, 2.711], [1.161, 6.67, 0.749], [1.47, 0.894, 4.525], [7.34, 10.748, 5.163], [4.952, 9.492, 8.154], [9.613, 6.123, 5.615], [8.591, 5.571, 2.333], [1.932, 8.789, 6.346], [9.201, 2.752, 10.53], [9.961, 0.332, 7.507], [0.512, 3.752, 2.635], [2.159, 6.401, 4.118], [9.428, 0.855, 2.401], [0.33, 3.454, 7.82], [2.255, 1.078, 7.518], [9.61, 9.643, 0.006]], "O": [[0.43, 1.627, 6.472], [4.652, 3.51, 9.63], [5.952, 8.97, 4.441], [9.006, 10.028, 8.893], [6.528, 10.199, 7.017], [1.105, 9.773, 4.619], [5.475, 9.796, 1.831], [6.729, 4.786, 3.558], [5.205, 10.437, 10.016], [4.424, 4.283, 5.905], [9.804, 4.607, 3.746], [2.514, 8.589, 0.493], [2.451, 3.283, 8.033], [4.8, 5.662, 8.248], [10.796, 1.933, 3.711], [10.769, 2.355, 1.08], [4.213, 2.855, 3.167], [8.764, 6.782, 7.561], [8.566, 0.673, 0.517], [7.945, 3.836, 1.092], [8.323, 1.634, 6.551], [2.574, 0.371, 2.731], [6.997, 4.336, 7.118], [1.938, 4.962, 1.781], [2.999, 1.795, 5.542], [10.0, 5.996, 0.87], [2.609, 2.525, 0.298], [8.099, 2.05, 3.548], [3.272, 7.482, 5.594], [9.952, 4.252, 6.414], [3.207, 8.283, 8.513], [1.828, 4.335, 4.392], [7.391, 5.837, 9.777], [2.269, 5.876, 9.936], [10.303, 4.345, 9.449], [10.366, 9.752, 2.216], [7.427, 2.641, 9.459], [6.889, 6.789, 1.705], [6.315, 6.714, 6.073], [1.212, 7.568, 2.691], [4.877, 7.253, 10.788], [8.771, 7.212, 3.923], [0.684, 10.585, 0.148], [6.426, 7.953, 8.673], [4.35, 6.544, 3.523], [5.205, 4.46, 1.202], [5.285, 2.078, 7.54], [2.627, 0.578, 9.483], [5.748, 1.034, 4.476], [10.837, 7.952, 10.1], [10.796, 1.749, 9.162], [0.478, 7.282, 5.458], [3.573, 10.388, 6.783], [8.292, 10.149, 3.436], [0.948, 10.021, 7.696], [5.617, 1.529, 1.157], [7.681, 8.848, 0.431], [9.179, 9.75, 5.991]], "Zn": [[3.438, 3.749, 1.635], [4.78, 0.905, 6.08], [6.444, 4.135, 10.463], [6.216, 4.849, 5.396], [4.37, 9.038, 0.493], [2.671, 4.043, 9.933], [6.755, 10.793, 0.403]]}}, "structure_relaxed_by_dft": {"cubic_cell_side_angstrom": 10.841, "positions_angstrom": {"Ga": [[5.007, 7.518, 5.038], [5.477, 5.762, 2.376], [7.083, 2.546, 7.646], [6.694, 7.389, 10.561], [6.671, 6.085, 7.848], [4.382, 3.83, 7.701], [3.393, 3.412, 4.708], [1.117, 1.469, 10.638], [3.788, 6.693, 9.337]], "In": [[4.417, 1.529, 10.183], [10.087, 8.812, 4.166], [4.626, 0.54, 2.83], [8.007, 8.781, 7.508], [9.535, 6.225, 9.6], [9.347, 2.862, 5.025], [1.559, 9.536, 2.106], [1.654, 9.325, 9.553], [6.503, 2.931, 2.48], [7.054, 8.602, 2.744], [1.159, 6.657, 0.75], [1.48, 0.901, 4.502], [7.359, 10.788, 5.151], [4.934, 9.477, 8.129], [9.549, 6.124, 5.606], [8.556, 5.552, 2.322], [1.917, 8.758, 6.342], [9.163, 2.735, 10.505], [9.949, 0.333, 7.493], [0.498, 3.758, 2.609], [2.141, 6.371, 4.124], [9.407, 0.859, 2.397], [0.326, 3.457, 7.808], [2.254, 1.079, 7.494], [9.594, 9.625, 10.841]], "O": [[0.42, 1.643, 6.44], [4.629, 3.501, 9.607], [5.889, 8.986, 4.437], [8.972, 10.008, 8.867], [6.498, 10.212, 6.987], [1.119, 9.754, 4.613], [5.475, 9.74, 1.829], [6.709, 4.783, 3.532], [5.194, 10.406, 9.996], [4.418, 4.307, 5.881], [9.78, 4.615, 3.739], [2.503, 8.547, 0.508], [2.442, 3.286, 8.011], [4.805, 5.649, 8.22], [10.779, 1.937, 3.693], [10.741, 2.362, 1.07], [4.222, 2.831, 3.16], [8.736, 6.778, 7.554], [8.556, 0.675, 0.509], [7.925, 3.812, 1.097], [8.312, 1.629, 6.533], [2.589, 0.365, 2.721], [7.016, 4.322, 7.077], [1.941, 4.961, 1.768], [3.005, 1.788, 5.537], [9.98, 5.975, 0.872], [2.606, 2.512, 0.309], [8.09, 2.049, 3.569], [3.254, 7.431, 5.616], [9.939, 4.27, 6.405], [3.198, 8.264, 8.5], [1.814, 4.302, 4.37], [7.38, 5.814, 9.751], [2.24, 5.862, 9.895], [10.248, 4.331, 9.424], [10.347, 9.738, 2.222], [7.389, 2.62, 9.438], [6.872, 6.776, 1.688], [6.342, 6.711, 6.045], [1.184, 7.541, 2.707], [4.862, 7.209, 10.783], [8.718, 7.212, 3.907], [0.69, 10.553, 0.154], [6.397, 7.944, 8.65], [4.318, 6.529, 3.511], [5.183, 4.433, 1.189], [5.252, 2.07, 7.505], [2.633, 0.571, 9.454], [5.754, 1.068, 4.453], [10.819, 7.935, 10.069], [10.768, 1.743, 9.133], [0.454, 7.266, 5.46], [3.545, 10.34, 6.753], [8.255, 10.14, 3.417], [0.942, 10.004, 7.687], [5.618, 1.502, 1.155], [7.685, 8.822, 0.426], [9.165, 9.736, 5.969]], "Zn": [[3.425, 3.728, 1.646], [4.776, 0.856, 6.05], [6.418, 4.126, 10.443], [6.222, 4.833, 5.367], [4.358, 9.004, 0.493], [2.665, 4.035, 9.924], [6.754, 10.747, 0.398]]}}, "run_times": ["r²SCAN response to a field in our DFT code, 4 runs (97 to 99 atoms): 26 to 32 s each on one H100."]}